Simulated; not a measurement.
{"formula": "Tl2CeGeS4", "space_group": "P2/m", "property": "band gap", "method": {"name": "HSE06, without phonons or spin–orbit coupling, but for the values that name the coupling", "program": "dft", "known_error": "In our three tests on gaps that end in an empty f level, HSE06 without spin–orbit coupling lay 0 to 1.1 eV above the measured optical gap."}, "notes": ["The change that spin–orbit coupling makes to the gap is from HSE06 made self-consistent with it.", "Coordinates of k are in the reciprocal axes of the conventional cell.", "The remaining notes are on the crystal's structure and ground state.", "r²SCAN leaves the 4f electron of trivalent Ce at the Fermi level, which can make an insulator a metal. A partly filled 4f shell has several states in r²SCAN, and a calculation can end in one that is up to 0.1 eV per atom above the lowest.", "The ground state's two gaps alone don't show whether spin–orbit coupling has inverted the bands."], "caution": "The crystal's structure or ground state is in some doubt; see the notes after the results.", "structure": {"cell": {"a": 6.922, "b": 4.029, "c": 7.616, "beta": 107.27}, "sites": [["Tl", "1a", 0, 0, 0], ["Tl", "1e", 0.5, 0.5, 0], ["Ce", "1f", 0, 0.5, 0.5], ["Ge", "1g", 0.5, 0, 0.5], ["S", "2m", 0.2362, 0, 0.6991], ["S", "2n", 0.2653, 0.5, 0.3046]], "relaxed_in": "r²SCAN+rVV10", "starting_structure": "a calculated one from the Alexandria database"}, "values": {"band_gap_eV": 0.93, "gap_type": "indirect", "valence_top_at": "zone-boundary point k = (0, 0.5, 0)", "conduction_bottom_at": "zone-boundary point k = (0.5, 0.5, −0.5)", "least_direct_gap_eV": 0.97, "least_direct_gap_at": "zone-boundary point k = (0, 0.5, 0)", "band_gap_with_spin_orbit_eV": 0.83, "gap_type_with_spin_orbit": "indirect, but nearly direct", "least_direct_gap_with_spin_orbit_eV": 0.85}, "ground_state": {"method": "r²SCAN+rVV10", "program": "dft", "energy_above_hull_meV_per_atom": 107, "band_gap_eV": 0.34, "band_gap_with_spin_orbit_eV": 0.2, "magnetic_order": "none"}, "notes_on_the_results": {"notes": ["The remaining notes are on the crystal's structure and ground state.", "Its Ce comes out tetravalent, with no moment, which is doubtful in a compound without N, O, F or Cl: in our tests Ce was trivalent in all 30 such compounds that had a gap and a measured structure, though most of their formulas ask for that. So the real crystal, if it exists, may have moments on Ce, and then a narrower gap or none, whatever the method's usual error."]}, "run_times": {"this_property": ["HSE06 single point with band energies, 2 runs (8 atoms): 89 s (50 k-points, bands at 8 k-points) and 3.1 min (80 k-points, bands at 6 k-points) on 16 vCPUs (Intel Xeon).", "HSE06 single point, 2 runs (8 atoms): 42 s (50 k-points) and 98 s (80 k-points) on 16 vCPUs (Intel Xeon).", "HSE06+SOC single point with band energies, 2 runs (8 atoms, 50 k-points): 8.3 min (bands at 5 k-points) and 13 min (bands at 2 k-points) on 16 vCPUs.", "Together these used 7.6 vCPU-hours."]}}